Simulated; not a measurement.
{"formula": "LaRh6Ge3As", "space_group": "P-6m2", "property": "orbital make-up of the electronic states", "method": {"name": "r²SCAN, with Löwdin's projections of the states", "program": "our DFT code", "known_error": "In our tests on 61 crystals, our DFT code and VASP agreed within 0.05 eV on a centre and 1 point on a share nine times in ten, but another choice of orbitals often changes a share by 10 to 60% of itself, and typically moves a centre by 0.1 eV, or by 0.3 for an early metal's d and 0.7 for a metal's p."}, "notes": ["Our DFT code projects the states on free atoms' orbitals, made orthogonal by Löwdin's method, and our own script averages over energy, so counts and shares are approximate.", "A shell's centre is the mean energy of the middle 80% of its filled states, over all its element's atoms, and its marks are the means around their 10% and 90% points. Its count includes its share of the bonds, so a formally empty shell has one too.", "Energies are from the Fermi level, and states are counted down to −12 eV, or −17 for La 5d, Ge 4s, Ge 4p, As 4s and As 4p. A shell may have gaps between its marks, so its centre is a mean and needn't be a level. Weight in a distant band can pull a mark far out, and the centre too.", "Densities of states are of both spins, and are converged to about 5%, except beside narrow peaks and in dips. Those at the Fermi level are averaged over about 0.1 eV, so beside a steep edge they take in its tail.", "The rest of the states lies in shells that aren't named, such as most elements' outer s, or in no orbital, as between the atoms. Most metals' empty p shells aren't projected on, so their neighbours' counts and shares take in part of that weight.", "The d shell of La is wide enough to take in part of the neighbours' states, so its weight in the filled states and at the Fermi level can be too high.", "The f shell of La is empty in the free atom, so its count is mixed in from other states, and its weight in the filled states and at the Fermi level depends much on the projection."], "values": {"filled_shells": {"La 5d": {"electrons_per_atom": 2.2, "centre_eV": -3.08, "lower_mark_eV": -8.1, "upper_mark_eV": -0.7}, "La 4f": {"electrons_per_atom": 0.2, "centre_eV": -2.02, "lower_mark_eV": -5.0, "upper_mark_eV": -0.5}, "Rh 4d": {"electrons_per_atom": 8.3, "centre_eV": -2.79, "lower_mark_eV": -5.2, "upper_mark_eV": -1.1}, "Ge 4s": {"electrons_per_atom": 1.3, "centre_eV": -9.38, "lower_mark_eV": -11.3, "upper_mark_eV": -4.5}, "Ge 4p": {"electrons_per_atom": 2.7, "centre_eV": -3.99, "lower_mark_eV": -7.1, "upper_mark_eV": -1.4}, "As 4s": {"electrons_per_atom": 1.5, "centre_eV": -12.79, "lower_mark_eV": -13.3, "upper_mark_eV": -6.1}, "As 4p": {"electrons_per_atom": 3.3, "centre_eV": -5.64, "lower_mark_eV": -6.7, "upper_mark_eV": -2.2}}, "states_at_the_fermi_level_per_eV_per_atom": 0.31, "mean_states_per_eV_per_atom_in_ranges_from_the_fermi_level": {"−1.5 to 0 eV": 0.68, "−0.3 to 0 eV": 0.32, "0 to 0.3 eV": 0.36, "0 to 1.5 eV": 0.44}, "shares_at_the_fermi_level_percent": {"Rh 4d": 62, "Ge 4p": 13, "La 5d": 9, "As 4p": 4, "Ge 4s": 3, "As 4s": 2, "La 4f": 1, "the rest": 6}, "states_at_the_fermi_level_per_eV_per_atom_of_its_element": {"La 5d": 0.3, "La 4f": 0.049, "Rh 4d": 0.35, "Ge 4s": 0.036, "Ge 4p": 0.14, "As 4s": 0.057, "As 4p": 0.15}}, "structure": {"cell": {"a": 7.175, "c": 3.894}, "sites": [["La", "1a", 0, 0, 0], ["Rh", "3j", 0.5319, 0.4681, 0], ["Rh", "3k", 0.2014, 0.7986, 0.5], ["Ge", "3k", 0.8012, 0.1988, 0.5], ["As", "1c", "1/3", "2/3", 0]], "relaxed_in": "r²SCAN", "starting_structure": "a calculated one from the Open Quantum Materials Database"}, "ground_state": {"method": "r²SCAN", "program": "our DFT code", "energy_above_hull_meV_per_atom": 8, "magnetic_order": "none"}, "notes_on_the_results": {"notes": ["Within 1.5 eV of the Fermi level the density of states, per eV and atom and averaged over about 0.1 eV, is highest (1.62) at the lower end of that range. Within 1.5 eV of the Fermi level it is lowest (0.23) at +1.05 eV."]}, "run_times": {"this_property": ["Our DFT code, r²SCAN single point with density of states (11 atoms, 324 k-points, 2,057-point k-mesh for the density of states): 32 s on 16 vCPUs (AMD EPYC)."]}}